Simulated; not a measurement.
{"formula": "CaPt3O6", "space_group": "Cmmm", "property": "point defect", "of": {"defect": "O vacancy", "site": ["O", "8p", 0.2059, 0.3699, 0]}, "method": {"name": "DD-RSH-CAM supercell at one k-point, with the atoms held where r²SCAN left them after a search in PBEsol, and corrected for its size", "program": "VASP 6.6.1, with our DFT code for the band gap and the permittivities, and pydefect 0.10.1 for the correction", "known_error": "Seven anion vacancies' levels were 0.2 eV from measured ones on average."}, "notes": ["This method has missed carriers that trap themselves on low-spin Co in its oxides, so it may miss one on Pt here, and a level near a band edge may in truth be deeper."], "caution": "Some of these results are doubtful; see the notes after them.", "structure": {"cell": {"a": 7.228, "b": 10.181, "c": 3.228}, "sites": [["Ca", "2a", 0, 0, 0], ["Pt", "2b", 0.5, 0, 0], ["Pt", "4f", 0.25, 0.25, 0.5], ["O", "4j", 0, 0.1625, 0.5], ["O", "8p", 0.2059, 0.3699, 0]], "relaxed_in": "r²SCAN", "starting_structure": "a calculated one, made by putting other elements into a structure from the Materials Project or the Crystallography Open Database and relaxing it with the learned potential PET-OMat"}, "values": {"host_band_gap_eV": 1.23, "stable_charges": [0, -1], "transition_levels": [{"charges": "0/-1", "above_valence_band_eV": 0.34, "below_conduction_band_eV": 0.88}]}, "ground_state": {"method": "r²SCAN", "program": "our DFT code", "energy_above_hull_meV_per_atom": 0, "magnetic_order": "none"}, "notes_on_the_results": {"notes": ["Those differ slightly, which adds to the error of any difference between the runs, and can by itself fail a check.", "Charges from +2 to −2 were calculated, in a supercell of 80 atoms whose images lie 9.7 Å apart. There, at one mean-value k-point, away from Γ, VASP relaxed 15 defect structures with PBEsol, and then, with r²SCAN, the best at each charge that the defect held. A relaxation stops, often at its first step in the second functional, once it is predicted to gain under 4 meV more in the first or 8 meV in the second, and that gain is counted. One that runs out of steps may have up to 50 meV left. The size correction (after Kumagai and Oba) uses a static permittivity of 11.8 to 18.0 by axis, from our DFT code's perturbation theory with r²SCAN. That functional gives this crystal a direct gap of only 0.31 eV, so the permittivity is a rough one, from a coarse k-mesh that avoids the points of high symmetry. Of two sites it is on the one that is lowest at a charge of 0, by 0.38 eV in PBEsol. Its other charges were started only there, and on another site its levels may differ.", "VASP then ran DD-RSH-CAM on three of the defect's structures and on the perfect cell, with the atoms held. Those are the states that were stable in r²SCAN or might become so, and the hybrid hasn't tested any other charge. The valence-band top is the perfect cell's highest level, moved by r²SCAN's step from its k-point to the true top, and the gap of 1.2 eV is DD-RSH-CAM's by our DFT code. These values leave out spin–orbit coupling, which narrows the ground state's gap by 0.04 eV. DD-RSH-CAM's share of exact exchange falls from 100% at short range to 9% at long range, which is the inverse of the crystal's electronic permittivity, and is half way between at 0.3 Å. Where a band edge is made of d levels whose shell isn't full, DD-RSH-CAM's gap can be far too wide: by 1 to 3 eV in the monoxides from MnO to NiO (Liu et al., 2020, J. Phys.: Condens. Matter 32, 015502). In our tests it is 0.7 eV too wide in TiO₂, whose shell is empty, and in LiCoO₂, whose cobalt has no moment, it is 6.5 eV where HSE06 gives 4.2.", "As the Fermi level rises through the gap, the defect's charge goes from 0 to −1. (0/−1) lies 0.34 eV above the valence-band top and 0.88 eV below the conduction-band bottom. No positive state was found to be stable in the gap.", "Counting from the valence-band top, the study from r²SCAN's energies, in HSE06's gap of 1.1 eV, has (0/−1) at 0.53 eV. That puts (0/−1) 0.58 eV below HSE06's conduction-band bottom. Not all of that study's levels are settled.", "At a charge of 0, its 3 nearest Pt (at first 1.99 to 2.05 Å away) move about 0.15 Å inwards. At a charge of −1, with one unpaired electron and 56% of the atoms' spin on two Pt, its 3 nearest Pt (at first 1.99 to 2.05 Å away) move about 0.2 Å inwards.", "At a charge of −2, DD-RSH-CAM leaves a force of 1.2 eV/Å, net of any in the perfect cell, on an atom of a localised state that misses being stable by 0.20 eV, so that state might gain up to some tenths of an eV by relaxing.", "The remaining notes are on the crystal's structure and ground state.", "In r²SCAN, a gap as narrow as this crystal's is often half the real one, or less."]}, "run_times": {"this_property": ["Our DFT code, r²SCAN DFPT permittivity and Born charges with their ground state (10 atoms, 300 k-points, 684-point k-mesh for the density and further k-points of its own for the field's response): 53 s on 16 vCPUs (AMD EPYC).", "Our DFT code, RPA@r²SCAN dielectric matrix at one q-point with its ground state (10 atoms, 9 k-points, 1,066 empty bands, 150 eV screening cutoff): 7 s on 16 vCPUs (AMD EPYC).", "Our DFT code, DD-RSH-CAM single point (10 atoms, 150 k-points): 51 s on 16 vCPUs (AMD EPYC).", "Our DFT code, DD-RSH-CAM's screened stand-in single point with band energies (10 atoms, 150 k-points, bands at 4 k-points): 72 s on 16 vCPUs (AMD EPYC).", "Our DFT code, r²SCAN single point (10 atoms, 105 k-points): 3 s on 4 vCPUs (Intel Xeon 6975P-C).", "Our DFT code, HSE06 single point with band energies (10 atoms, 150 k-points, bands at 4 k-points): 66 s on 16 vCPUs (AMD EPYC).", "Our DFT code, r²SCAN single point with band energies (10 atoms, 150 k-points, bands at 4 k-points): 8 s on 4 vCPUs (AMD EPYC).", "Our DFT code, r²SCAN DFPT permittivity and Born charges with their ground state (10 atoms, 105 k-points): 1.8 min on 16 vCPUs (AMD EPYC).", "Our DFT code, r²SCAN DFPT Γ-point phonons with their ground state (10 atoms, 105 k-points): 8.4 min on 16 vCPUs (AMD EPYC).", "pydefect, finite-size charge corrections, 15 runs: 2 to 4 s each on 4 vCPUs, summing to 38 s.", "Its runs, timed or not, include those on the perfect crystal, and the semilocal search for the defect's structures."]}}